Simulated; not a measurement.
{"material": "amorphous Ge₀.₇Y₀.₃O₁.₈₅ on GaN", "family": "amorphous insulators on GaN and silicon carbide", "design": {"channel": "GaN", "host": "Ge", "guest": "Y", "share": 0.3, "nitrogen": 0}, "what": "one periodic stack of amorphous Ge₀.₇Y₀.₃O₁.₈₅ and GaN(0001), with two interfaces", "formula": "Ga120Y12Ge28H18N120O83", "method": "Quenched from the melt with the learned potential PET-MAD, and partly relaxed in r²SCAN with the channel's inner planes held. The barriers use this stack's line-up, HSE06 edges for the channel, and dielectric-dependent PBE0 edges for the vibrating glass. The channel is two mirrored halves, whose backs are capped with hydrogen and face each other across a gap.", "check_against_measurements": {"summary": "Barriers for holes were compared with 18 photoemission values from three groups, mostly of simple oxides on GaN. A change of insulator within one group's values was 0.63 eV off, against 1.03 eV for predicting no change, but among the metal oxides alone it was hardly better than predicting no change. Barriers for electrons failed the same check (1.6 eV off, no better than no change), and oxynitrides, the interface's own dipole and the other properties are unchecked.", "properties": {"barrier for holes": {"bar": "missed, with an error in a change of 0.63 eV, where 0.5 was allowed and predicting no change gives 1.03", "least_change_taken_as_resolved": "0.65 eV"}}, "failed": {"barrier for electrons": "an error in a change of 1.63 eV, against a bar of 0.50 and 1.60 for predicting no change"}}, "known_limit": "Against 12 measured cases on GaN and SiC, ten of this method's conduction edges were within about 0.8 eV, as often high as low. MgO's was about 3 eV too low, and that of an oxide of Al and Ti 1.5 eV too high. So a change in the barrier for electrons between insulators was no better than predicting none.", "caveats": ["By our own rule, a cell is partly crystallised if its cations' strongest Bragg peak is over half a perfect crystal's. Glassy ones have 0.15 to 0.4 of it, and some lie between.", "The hybrid's gaps of these glasses can miss those of real films by about 2 eV either way. Silica's is 9.9 eV against a measured 8.9 (Afanas'ev and Stesmans, 2000), and MgO's barriers on GaN are 2.3 eV for holes and 0.1 for electrons, against a measured 1.2 and 2.8 (Supardan and colleagues, 2019)."], "quench_ps": 13.8, "partly_crystallised": false, "strongest_bragg_peak_of_the_cations": 0.174, "barriers_ev": {"electrons": 1.036, "holes": 1.88}, "r2scan_gap_at_one_k_point_ev": 2.025, "largest_force_left_ev_angstrom": 0.155, "structure_from_learned_potential": {"lattice_angstrom": [[9.567, 5.524, 0.0], [-9.567, 5.524, 0.0], [0.0, 0.0, 46.332]], "sites_fractional": [["Ga", 0.0068, 0.5017, 0.6054], ["Ga", 0.1692, 0.84, 0.6027], ["Ga", 0.0039, 0.0064, 0.6058], ["Ga", 0.189, 0.3459, 0.6049], ["Ga", 0.337, 0.6783, 0.6033], ["Ga", 0.3456, 0.1762, 0.6114], ["Ga", 0.4844, 0.4952, 0.605], ["Ga", 0.669, 0.8337, 0.6066], ["Ga", 0.5025, 0.0031, 0.607], ["Ga", 0.6755, 0.3439, 0.6076], ["Ga", 0.8376, 0.6703, 0.604], ["Ga", 0.8406, 0.1701, 0.6072], ["N", 0.1671, 0.6724, 0.5908], ["N", 0.3379, 0.0089, 0.5927], ["N", 0.1764, 0.1709, 0.5936], ["N", 0.3371, 0.5177, 0.588], ["N", 0.5066, 0.8412, 0.5917], ["N", 0.506, 0.3379, 0.5932], ["N", 0.6641, 0.6615, 0.5931], ["N", 0.835, 0.0001, 0.5922], ["N", 0.6697, 0.1726, 0.5938], ["N", 0.8414, 0.5049, 0.5918], ["N", 0.001, 0.8379, 0.591], ["N", 0.0126, 0.3373, 0.5923], ["Ga", 0.1663, 0.6666, 0.549], ["Ga", 0.3351, 0.003, 0.5503], ["Ga", 0.1689, 0.1671, 0.5507], ["Ga", 0.3334, 0.5018, 0.5477], ["Ga", 0.5012, 0.8347, 0.5497], ["Ga", 0.5005, 0.3329, 0.5506], ["Ga", 0.6655, 0.6657, 0.5501], ["Ga", 0.8334, 0.0001, 0.5501], ["Ga", 0.6671, 0.1675, 0.5509], ["Ga", 0.8341, 0.4999, 0.5496], ["Ga", 1.0, 0.8341, 0.549], ["Ga", 0.0019, 0.3335, 0.5502], ["N", 0.0, 0.5, 0.5357], ["N", 0.1667, 0.8333, 0.5357], ["N", 0.0, 0.0, 0.5357], ["N", 0.1667, 0.3333, 0.5357], ["N", 0.3333, 0.6667, 0.5357], ["N", 0.3333, 0.1667, 0.5357], ["N", 0.5, 0.5, 0.5357], ["N", 0.6667, 0.8333, 0.5357], ["N", 0.5, 0.0, 0.5357], ["N", 0.6667, 0.3333, 0.5357], ["N", 0.8333, 0.6667, 0.5357], ["N", 0.8333, 0.1667, 0.5357], ["Ga", 0.0, 0.5, 0.4935], ["Ga", 0.1667, 0.8333, 0.4935], ["Ga", 0.0, 0.0, 0.4935], ["Ga", 0.1667, 0.3333, 0.4935], ["Ga", 0.3333, 0.6667, 0.4935], ["Ga", 0.3333, 0.1667, 0.4935], ["Ga", 0.5, 0.5, 0.4935], ["Ga", 0.6667, 0.8333, 0.4935], ["Ga", 0.5, 0.0, 0.4935], ["Ga", 0.6667, 0.3333, 0.4935], ["Ga", 0.8333, 0.6667, 0.4935], ["Ga", 0.8333, 0.1667, 0.4935], ["N", 0.1667, 0.6667, 0.4797], ["N", 0.3333, 1.0, 0.4797], ["N", 0.1667, 0.1667, 0.4797], ["N", 0.3333, 0.5, 0.4797], ["N", 0.5, 0.8333, 0.4797], ["N", 0.5, 0.3333, 0.4797], ["N", 0.6667, 0.6667, 0.4797], ["N", 0.8333, 1.0, 0.4797], ["N", 0.6667, 0.1667, 0.4797], ["N", 0.8333, 0.5, 0.4797], ["N", 0.0, 0.8333, 0.4797], ["N", 1.0, 0.3333, 0.4797], ["Ga", 0.1667, 0.6667, 0.4374], ["Ga", 0.3333, 1.0, 0.4374], ["Ga", 0.1667, 0.1667, 0.4374], ["Ga", 0.3333, 0.5, 0.4374], ["Ga", 0.5, 0.8333, 0.4374], ["Ga", 0.5, 0.3333, 0.4374], ["Ga", 0.6667, 0.6667, 0.4374], ["Ga", 0.8333, 1.0, 0.4374], ["Ga", 0.6667, 0.1667, 0.4374], ["Ga", 0.8333, 0.5, 0.4374], ["Ga", 0.0, 0.8333, 0.4374], ["Ga", 1.0, 0.3333, 0.4374], ["N", 0.0, 0.5, 0.4236], ["N", 0.1667, 0.8333, 0.4236], ["N", 0.0, 0.0, 0.4236], ["N", 0.1667, 0.3333, 0.4236], ["N", 0.3333, 0.6667, 0.4236], ["N", 0.3333, 0.1667, 0.4236], ["N", 0.5, 0.5, 0.4236], ["N", 0.6667, 0.8333, 0.4236], ["N", 0.5, 0.0, 0.4236], ["N", 0.6667, 0.3333, 0.4236], ["N", 0.8333, 0.6667, 0.4236], ["N", 0.8333, 0.1667, 0.4236], ["Ga", 0.0, 0.5, 0.3814], ["Ga", 0.1667, 0.8333, 0.3814], ["Ga", 0.0, 0.0, 0.3814], ["Ga", 0.1667, 0.3333, 0.3814], ["Ga", 0.3333, 0.6667, 0.3814], ["Ga", 0.3333, 0.1667, 0.3814], ["Ga", 0.5, 0.5, 0.3814], ["Ga", 0.6667, 0.8333, 0.3814], ["Ga", 0.5, 0.0, 0.3814], ["Ga", 0.6667, 0.3333, 0.3814], ["Ga", 0.8333, 0.6667, 0.3814], ["Ga", 0.8333, 0.1667, 0.3814], ["N", 0.1667, 0.6667, 0.3675], ["N", 0.3333, 1.0, 0.3675], ["N", 0.1667, 0.1667, 0.3675], ["N", 0.3333, 0.5, 0.3675], ["N", 0.5, 0.8333, 0.3675], ["N", 0.5, 0.3333, 0.3675], ["N", 0.6667, 0.6667, 0.3675], ["N", 0.8333, 1.0, 0.3675], ["N", 0.6667, 0.1667, 0.3675], ["N", 0.8333, 0.5, 0.3675], ["N", 0.0, 0.8333, 0.3675], ["N", 1.0, 0.3333, 0.3675], ["H", 0.3333, 1.0, 0.3455], ["H", 0.1667, 0.1667, 0.3455], ["H", 0.3333, 0.5, 0.3455], ["H", 0.5, 0.8333, 0.3455], ["H", 0.6667, 0.6667, 0.3455], ["H", 0.6667, 0.1667, 0.3455], ["H", 0.8333, 0.5, 0.3455], ["H", 0.0, 0.8333, 0.3455], ["H", 1.0, 0.3333, 0.3455], ["Ga", 0.0094, 0.5059, 0.9977], ["Ga", 0.1656, 0.8337, 0.0021], ["Ga", 0.998, 0.9985, 0.9997], ["Ga", 0.1596, 0.3277, 0.9998], ["Ga", 0.3342, 0.6671, 0.0028], ["Ga", 0.3318, 0.1637, 0.0007], ["Ga", 0.4919, 0.491, 0.9978], ["Ga", 0.6642, 0.831, 0.9996], ["Ga", 0.4971, 0.998, 0.0024], ["Ga", 0.6685, 0.3346, 0.0013], ["Ga", 0.8334, 0.6631, 0.9989], ["Ga", 0.8261, 0.1676, 0.9973], ["N", 0.1688, 0.6699, 0.0149], ["N", 0.3319, 0.9997, 0.0148], ["N", 0.1638, 0.1623, 0.0143], ["N", 0.3283, 0.4954, 0.0136], ["N", 0.5021, 0.8336, 0.0153], ["N", 0.4989, 0.331, 0.014], ["N", 0.6622, 0.6608, 0.0115], ["N", 0.8317, 0.0022, 0.012], ["N", 0.6643, 0.1649, 0.0143], ["N", 0.8399, 0.5017, 0.0134], ["N", 0.9965, 0.8323, 0.0143], ["N", 0.9942, 0.3312, 0.0122], ["Ga", 0.1663, 0.6666, 0.0565], ["Ga", 0.3332, 0.0003, 0.0566], ["Ga", 0.1661, 0.1658, 0.056], ["Ga", 0.3329, 0.4987, 0.0558], ["Ga", 0.5008, 0.8335, 0.0567], ["Ga", 0.4999, 0.3333, 0.0559], ["Ga", 0.666, 0.6654, 0.0549], ["Ga", 0.8334, 0.001, 0.0551], ["Ga", 0.6673, 0.1668, 0.0561], ["Ga", 0.8353, 0.501, 0.0555], ["Ga", 0.9991, 0.8333, 0.0561], ["Ga", 0.9988, 0.3331, 0.055], ["N", 0.0, 0.5, 0.0699], ["N", 0.1667, 0.8333, 0.0699], ["N", 0.0, 0.0, 0.0699], ["N", 0.1667, 0.3333, 0.0699], ["N", 0.3333, 0.6667, 0.0699], ["N", 0.3333, 0.1667, 0.0699], ["N", 0.5, 0.5, 0.0699], ["N", 0.6667, 0.8333, 0.0699], ["N", 0.5, 0.0, 0.0699], ["N", 0.6667, 0.3333, 0.0699], ["N", 0.8333, 0.6667, 0.0699], ["N", 0.8333, 0.1667, 0.0699], ["Ga", 0.0, 0.5, 0.1121], ["Ga", 0.1667, 0.8333, 0.1121], ["Ga", 0.0, 0.0, 0.1121], ["Ga", 0.1667, 0.3333, 0.1121], ["Ga", 0.3333, 0.6667, 0.1121], ["Ga", 0.3333, 0.1667, 0.1121], ["Ga", 0.5, 0.5, 0.1121], ["Ga", 0.6667, 0.8333, 0.1121], ["Ga", 0.5, 0.0, 0.1121], ["Ga", 0.6667, 0.3333, 0.1121], ["Ga", 0.8333, 0.6667, 0.1121], ["Ga", 0.8333, 0.1667, 0.1121], ["N", 0.1667, 0.6667, 0.1259], ["N", 0.3333, 1.0, 0.1259], ["N", 0.1667, 0.1667, 0.1259], ["N", 0.3333, 0.5, 0.1259], ["N", 0.5, 0.8333, 0.1259], ["N", 0.5, 0.3333, 0.1259], ["N", 0.6667, 0.6667, 0.1259], ["N", 0.8333, 1.0, 0.1259], ["N", 0.6667, 0.1667, 0.1259], ["N", 0.8333, 0.5, 0.1259], ["N", 0.0, 0.8333, 0.1259], ["N", 1.0, 0.3333, 0.1259], ["Ga", 0.1667, 0.6667, 0.1682], ["Ga", 0.3333, 1.0, 0.1682], ["Ga", 0.1667, 0.1667, 0.1682], ["Ga", 0.3333, 0.5, 0.1682], ["Ga", 0.5, 0.8333, 0.1682], ["Ga", 0.5, 0.3333, 0.1682], ["Ga", 0.6667, 0.6667, 0.1682], ["Ga", 0.8333, 1.0, 0.1682], ["Ga", 0.6667, 0.1667, 0.1682], ["Ga", 0.8333, 0.5, 0.1682], ["Ga", 0.0, 0.8333, 0.1682], ["Ga", 1.0, 0.3333, 0.1682], ["N", 0.0, 0.5, 0.182], ["N", 0.1667, 0.8333, 0.182], ["N", 0.0, 0.0, 0.182], ["N", 0.1667, 0.3333, 0.182], ["N", 0.3333, 0.6667, 0.182], ["N", 0.3333, 0.1667, 0.182], ["N", 0.5, 0.5, 0.182], ["N", 0.6667, 0.8333, 0.182], ["N", 0.5, 0.0, 0.182], ["N", 0.6667, 0.3333, 0.182], ["N", 0.8333, 0.6667, 0.182], ["N", 0.8333, 0.1667, 0.182], ["Ga", 0.0, 0.5, 0.2242], ["Ga", 0.1667, 0.8333, 0.2242], ["Ga", 0.0, 0.0, 0.2242], ["Ga", 0.1667, 0.3333, 0.2242], ["Ga", 0.3333, 0.6667, 0.2242], ["Ga", 0.3333, 0.1667, 0.2242], ["Ga", 0.5, 0.5, 0.2242], ["Ga", 0.6667, 0.8333, 0.2242], ["Ga", 0.5, 0.0, 0.2242], ["Ga", 0.6667, 0.3333, 0.2242], ["Ga", 0.8333, 0.6667, 0.2242], ["Ga", 0.8333, 0.1667, 0.2242], ["N", 0.1667, 0.6667, 0.238], ["N", 0.3333, 1.0, 0.238], ["N", 0.1667, 0.1667, 0.238], ["N", 0.3333, 0.5, 0.238], ["N", 0.5, 0.8333, 0.238], ["N", 0.5, 0.3333, 0.238], ["N", 0.6667, 0.6667, 0.238], ["N", 0.8333, 1.0, 0.238], ["N", 0.6667, 0.1667, 0.238], ["N", 0.8333, 0.5, 0.238], ["N", 0.0, 0.8333, 0.238], ["N", 1.0, 0.3333, 0.238], ["H", 0.3333, 1.0, 0.2601], ["H", 0.1667, 0.1667, 0.2601], ["H", 0.3333, 0.5, 0.2601], ["H", 0.5, 0.8333, 0.2601], ["H", 0.6667, 0.6667, 0.2601], ["H", 0.6667, 0.1667, 0.2601], ["H", 0.8333, 0.5, 0.2601], ["H", 0.0, 0.8333, 0.2601], ["H", 1.0, 0.3333, 0.2601], ["O", 0.9944, 0.6521, 0.8119], ["Ge", 0.505, 0.8571, 0.9447], ["O", 0.4798, 0.9873, 0.9622], ["Y", 0.0695, 0.723, 0.7273], ["O", 0.6514, 0.8477, 0.9596], ["O", 0.8634, 0.8656, 0.8446], ["O", 0.5408, 0.1733, 0.9181], ["O", 0.7198, 0.3919, 0.6468], ["O", 0.453, 0.4437, 0.9592], ["O", 0.0161, 0.4971, 0.6457], ["Ge", 0.4414, 0.9147, 0.7608], ["O", 0.8119, 0.8016, 0.8983], ["O", 0.4246, 0.5955, 0.8289], ["O", 0.0837, 0.0662, 0.8004], ["O", 0.9383, 0.4098, 0.8563], ["O", 0.855, 0.1799, 0.6449], ["Y", 0.7747, 0.9576, 0.7397], ["O", 0.8301, 0.6256, 0.7639], ["O", 0.3365, 0.3995, 0.6337], ["O", 0.4082, 0.4532, 0.7288], ["O", 0.8061, 0.9237, 0.7891], ["Ge", 0.1712, 0.5594, 0.6654], ["Y", 0.9512, 0.8195, 0.805], ["O", 0.9679, 0.9594, 0.959], ["Ge", 0.7002, 0.2377, 0.938], ["O", 0.4552, 0.6456, 0.6894], ["Y", 0.6591, 0.6642, 0.8588], ["Ge", 0.2572, 0.9161, 0.8474], ["Ge", 0.7857, 0.9573, 0.8247], ["Ge", 0.2988, 0.3003, 0.947], ["O", 0.629, 0.1734, 0.688], ["O", 0.2792, 0.2523, 0.9087], ["Ge", 0.9753, 0.889, 0.8807], ["O", 0.3471, 0.7987, 0.9195], ["Ge", 0.6564, 0.5917, 0.7751], ["O", 0.8049, 0.3393, 0.9086], ["Ge", 0.3257, 0.4032, 0.8355], ["O", 0.6032, 0.6891, 0.7564], ["O", 0.3989, 0.2009, 0.6517], ["O", 0.1027, 0.5773, 0.9038], ["O", 0.6923, 0.3482, 0.9628], ["O", 0.9851, 0.5026, 0.7597], ["Y", 0.368, 0.3885, 0.6799], ["Y", 0.8411, 0.2944, 0.6779], ["O", 0.4658, 0.2698, 0.7069], ["O", 0.5554, 0.8933, 0.7374], ["O", 0.0771, 0.8863, 0.7612], ["O", 0.0225, 0.1092, 0.7466], ["Ge", 0.0568, 0.2036, 0.8139], ["O", 0.1639, 0.8428, 0.6441], ["O", 0.6317, 0.8838, 0.8434], ["O", 0.9028, 0.198, 0.7141], ["O", 0.9019, 0.1285, 0.8353], ["O", 0.7943, 0.16, 0.9558], ["Ge", 0.9987, 0.8221, 0.9464], ["Ge", 0.3998, 0.5408, 0.8972], ["O", 0.2033, 0.7003, 0.6894], ["Ge", 0.891, 0.5343, 0.7864], ["O", 0.2241, 0.3543, 0.804], ["O", 0.1632, 0.4167, 0.7414], ["O", 0.0198, 0.9957, 0.6452], ["Ge", 0.351, 0.6962, 0.8148], ["Ge", 0.7776, 0.5404, 0.669], ["O", 0.6455, 0.7998, 0.6447], ["O", 0.3144, 0.1833, 0.7636], ["O", 0.2169, 0.5864, 0.7915], ["Ge", 0.7792, 0.39, 0.844], ["O", 0.8624, 0.6693, 0.9594], ["Ge", 0.0929, 0.4349, 0.7737], ["O", 0.3099, 0.6899, 0.6436], ["Ge", 0.2155, 0.6147, 0.9354], ["Ge", 0.6304, 0.7281, 0.6782], ["O", 0.316, 0.0198, 0.8178], ["Ge", 0.0788, 0.2537, 0.7194], ["Y", 0.5306, 0.305, 0.8813], ["O", 0.4503, 0.3513, 0.838], ["O", 0.5273, 0.4944, 0.8935], ["Y", 0.407, 0.6501, 0.7343], ["O", 0.762, 0.3858, 0.8051], ["O", 0.2821, 0.783, 0.7462], ["O", 0.3646, 0.699, 0.9635], ["O", 0.707, 0.6399, 0.811], ["O", 0.1591, 0.8497, 0.962], ["O", 0.2882, 0.5048, 0.9259], ["O", 0.025, 0.8388, 0.6972], ["Ge", 0.4658, 0.1414, 0.6806], ["O", 0.7524, 0.8364, 0.7028], ["O", 0.0127, 0.0572, 0.8931], ["Y", 0.8334, 0.0012, 0.9273], ["O", 0.8764, 0.6942, 0.6457], ["O", 0.1441, 0.2788, 0.9614], ["O", 0.1641, 0.2138, 0.8484], ["O", 0.0143, 0.2776, 0.901], ["O", 0.3064, 0.7775, 0.8442], ["O", 0.167, 0.4209, 0.6827], ["Y", 0.3217, 0.9972, 0.9286], ["Ge", 0.1338, 0.0628, 0.7635], ["O", 0.0772, 0.8689, 0.9117], ["O", 0.0787, 0.8629, 0.8533], ["O", 0.6235, 0.9624, 0.9152], ["O", 0.5571, 0.402, 0.7695], ["O", 0.7308, 0.4953, 0.8633], ["O", 0.2664, 0.4351, 0.871], ["O", 0.4618, 0.973, 0.6461], ["O", 0.4643, 0.8322, 0.7929], ["O", 0.5069, 0.0867, 0.7694], ["O", 0.1964, 0.2178, 0.7034], ["Ge", 0.1373, 0.2389, 0.8853], ["O", 0.4991, 0.7087, 0.8851], ["Y", 0.4981, 0.2119, 0.8033], ["Ge", 0.9726, 0.4106, 0.8938], ["Ge", 0.0216, 0.8582, 0.6613], ["O", 0.081, 0.5281, 0.9608], ["O", 0.9776, 0.2788, 0.7904], ["O", 0.8769, 0.5273, 0.6962], ["Y", 0.5008, 0.9006, 0.8758], ["Ge", 0.4306, 0.3196, 0.7402], ["O", 0.6293, 0.5597, 0.6749], ["Ge", 0.3111, 0.8514, 0.6649], ["O", 0.6214, 0.2258, 0.8474], ["O", 0.3139, 0.1539, 0.9601], ["O", 0.3341, 0.9734, 0.6927], ["O", 0.3556, 0.0005, 0.8786]]}, "structure_after_r2scan": {"lattice_angstrom": [[9.567, 5.524, 0.0], [-9.567, 5.524, 0.0], [0.0, 0.0, 46.332]], "sites_fractional": [["Ga", 0.0075, 0.4998, 0.6057], ["Ga", 0.169, 0.8383, 0.6026], ["Ga", 0.0036, 0.0049, 0.6059], ["Ga", 0.1879, 0.3442, 0.6048], ["Ga", 0.3367, 0.676, 0.6031], ["Ga", 0.3447, 0.1737, 0.6111], ["Ga", 0.4838, 0.4936, 0.6048], ["Ga", 0.6689, 0.8325, 0.6063], ["Ga", 0.5015, 0.0007, 0.6068], ["Ga", 0.6751, 0.3422, 0.607], ["Ga", 0.8375, 0.669, 0.6038], ["Ga", 0.8402, 0.168, 0.6072], ["N", 0.1669, 0.6708, 0.5908], ["N", 0.3371, 0.007, 0.5925], ["N", 0.176, 0.1696, 0.5935], ["N", 0.3366, 0.5155, 0.5878], ["N", 0.5062, 0.8391, 0.5915], ["N", 0.5052, 0.3363, 0.5931], ["N", 0.6638, 0.66, 0.5931], ["N", 0.8353, 0.9986, 0.592], ["N", 0.6694, 0.1709, 0.5937], ["N", 0.8424, 0.5041, 0.5918], ["N", 0.0011, 0.8367, 0.591], ["N", 0.0118, 0.3358, 0.5922], ["Ga", 0.1662, 0.6663, 0.549], ["Ga", 0.3349, 0.0027, 0.5502], ["Ga", 0.1687, 0.1668, 0.5506], ["Ga", 0.3334, 0.5017, 0.5475], ["Ga", 0.5012, 0.8345, 0.5496], ["Ga", 0.5003, 0.3327, 0.5505], ["Ga", 0.6654, 0.6655, 0.5501], ["Ga", 0.8336, 0.0, 0.5501], ["Ga", 0.6669, 0.1671, 0.5508], ["Ga", 0.8345, 0.5, 0.5496], ["Ga", 0.0, 0.8342, 0.5491], ["Ga", 0.0018, 0.3334, 0.5501], ["N", 0.0, 0.5, 0.5357], ["N", 0.1667, 0.8333, 0.5357], ["N", 0.0, 0.0, 0.5357], ["N", 0.1667, 0.3333, 0.5357], ["N", 0.3333, 0.6667, 0.5357], ["N", 0.3333, 0.1667, 0.5357], ["N", 0.5, 0.5, 0.5357], ["N", 0.6667, 0.8333, 0.5357], ["N", 0.5, 0.0, 0.5357], ["N", 0.6667, 0.3333, 0.5357], ["N", 0.8333, 0.6667, 0.5357], ["N", 0.8333, 0.1667, 0.5357], ["Ga", 0.0, 0.5, 0.4935], ["Ga", 0.1667, 0.8333, 0.4935], ["Ga", 0.0, 0.0, 0.4935], ["Ga", 0.1667, 0.3333, 0.4935], ["Ga", 0.3333, 0.6667, 0.4935], ["Ga", 0.3333, 0.1667, 0.4935], ["Ga", 0.5, 0.5, 0.4935], ["Ga", 0.6667, 0.8333, 0.4935], ["Ga", 0.5, 0.0, 0.4935], ["Ga", 0.6667, 0.3333, 0.4935], ["Ga", 0.8333, 0.6667, 0.4935], ["Ga", 0.8333, 0.1667, 0.4935], ["N", 0.1667, 0.6667, 0.4797], ["N", 0.3333, 1.0, 0.4797], ["N", 0.1667, 0.1667, 0.4797], ["N", 0.3333, 0.5, 0.4797], ["N", 0.5, 0.8333, 0.4797], ["N", 0.5, 0.3333, 0.4797], ["N", 0.6667, 0.6667, 0.4797], ["N", 0.8333, 1.0, 0.4797], ["N", 0.6667, 0.1667, 0.4797], ["N", 0.8333, 0.5, 0.4797], ["N", 0.0, 0.8333, 0.4797], ["N", 1.0, 0.3333, 0.4797], ["Ga", 0.1667, 0.6667, 0.4374], ["Ga", 0.3333, 1.0, 0.4374], ["Ga", 0.1667, 0.1667, 0.4374], ["Ga", 0.3333, 0.5, 0.4374], ["Ga", 0.5, 0.8333, 0.4374], ["Ga", 0.5, 0.3333, 0.4374], ["Ga", 0.6667, 0.6667, 0.4374], ["Ga", 0.8333, 1.0, 0.4374], ["Ga", 0.6667, 0.1667, 0.4374], ["Ga", 0.8333, 0.5, 0.4374], ["Ga", 0.0, 0.8333, 0.4374], ["Ga", 1.0, 0.3333, 0.4374], ["N", 0.0, 0.5, 0.4236], ["N", 0.1667, 0.8333, 0.4236], ["N", 0.0, 0.0, 0.4236], ["N", 0.1667, 0.3333, 0.4236], ["N", 0.3333, 0.6667, 0.4236], ["N", 0.3333, 0.1667, 0.4236], ["N", 0.5, 0.5, 0.4236], ["N", 0.6667, 0.8333, 0.4236], ["N", 0.5, 0.0, 0.4236], ["N", 0.6667, 0.3333, 0.4236], ["N", 0.8333, 0.6667, 0.4236], ["N", 0.8333, 0.1667, 0.4236], ["Ga", 0.0, 0.5, 0.3814], ["Ga", 0.1667, 0.8333, 0.3814], ["Ga", 0.0, 0.0, 0.3814], ["Ga", 0.1667, 0.3333, 0.3814], ["Ga", 0.3333, 0.6667, 0.3814], ["Ga", 0.3333, 0.1667, 0.3814], ["Ga", 0.5, 0.5, 0.3814], ["Ga", 0.6667, 0.8333, 0.3814], ["Ga", 0.5, 0.0, 0.3814], ["Ga", 0.6667, 0.3333, 0.3814], ["Ga", 0.8333, 0.6667, 0.3814], ["Ga", 0.8333, 0.1667, 0.3814], ["N", 0.1667, 0.6667, 0.3675], ["N", 0.3333, 1.0, 0.3675], ["N", 0.1667, 0.1667, 0.3675], ["N", 0.3333, 0.5, 0.3675], ["N", 0.5, 0.8333, 0.3675], ["N", 0.5, 0.3333, 0.3675], ["N", 0.6667, 0.6667, 0.3675], ["N", 0.8333, 1.0, 0.3675], ["N", 0.6667, 0.1667, 0.3675], ["N", 0.8333, 0.5, 0.3675], ["N", 0.0, 0.8333, 0.3675], ["N", 1.0, 0.3333, 0.3675], ["H", 0.3333, 1.0, 0.3455], ["H", 0.1667, 0.1667, 0.3455], ["H", 0.3333, 0.5, 0.3455], ["H", 0.5, 0.8333, 0.3455], ["H", 0.6667, 0.6667, 0.3455], ["H", 0.6667, 0.1667, 0.3455], ["H", 0.8333, 0.5, 0.3455], ["H", 0.0, 0.8333, 0.3455], ["H", 1.0, 0.3333, 0.3455], ["Ga", 0.0069, 0.5036, 0.9976], ["Ga", 0.1626, 0.8314, 0.0022], ["Ga", 0.9953, 0.9958, 0.9996], ["Ga", 0.1569, 0.325, 0.9999], ["Ga", 0.3318, 0.6644, 0.0027], ["Ga", 0.3297, 0.1619, 0.0006], ["Ga", 0.4882, 0.488, 0.9976], ["Ga", 0.6614, 0.8285, 0.9999], ["Ga", 0.4942, 0.9954, 0.0022], ["Ga", 0.665, 0.3316, 0.001], ["Ga", 0.8295, 0.6596, 0.9994], ["Ga", 0.8231, 0.165, 0.9972], ["N", 0.1664, 0.6675, 0.0148], ["N", 0.3294, 0.9977, 0.0147], ["N", 0.1616, 0.1598, 0.0142], ["N", 0.3257, 0.493, 0.0136], ["N", 0.4991, 0.8313, 0.0153], ["N", 0.4965, 0.3291, 0.014], ["N", 0.659, 0.6581, 0.0116], ["N", 0.8295, 0.0003, 0.012], ["N", 0.6617, 0.1623, 0.0141], ["N", 0.8368, 0.4981, 0.0132], ["N", 0.9935, 0.8298, 0.0144], ["N", 0.9917, 0.329, 0.0121], ["Ga", 0.1661, 0.6663, 0.0565], ["Ga", 0.3329, 0.0002, 0.0566], ["Ga", 0.1659, 0.1655, 0.056], ["Ga", 0.3326, 0.4985, 0.0558], ["Ga", 0.5003, 0.8333, 0.0567], ["Ga", 0.4996, 0.3331, 0.0559], ["Ga", 0.6653, 0.6649, 0.055], ["Ga", 0.8332, 0.0009, 0.0551], ["Ga", 0.6669, 0.1664, 0.0561], ["Ga", 0.8349, 0.5003, 0.0554], ["Ga", 0.9987, 0.8331, 0.0562], ["Ga", 0.9984, 0.3328, 0.055], ["N", 0.0, 0.5, 0.0699], ["N", 0.1667, 0.8333, 0.0699], ["N", 0.0, 0.0, 0.0699], ["N", 0.1667, 0.3333, 0.0699], ["N", 0.3333, 0.6667, 0.0699], ["N", 0.3333, 0.1667, 0.0699], ["N", 0.5, 0.5, 0.0699], ["N", 0.6667, 0.8333, 0.0699], ["N", 0.5, 0.0, 0.0699], ["N", 0.6667, 0.3333, 0.0699], ["N", 0.8333, 0.6667, 0.0699], ["N", 0.8333, 0.1667, 0.0699], ["Ga", 0.0, 0.5, 0.1121], ["Ga", 0.1667, 0.8333, 0.1121], ["Ga", 0.0, 0.0, 0.1121], ["Ga", 0.1667, 0.3333, 0.1121], ["Ga", 0.3333, 0.6667, 0.1121], ["Ga", 0.3333, 0.1667, 0.1121], ["Ga", 0.5, 0.5, 0.1121], ["Ga", 0.6667, 0.8333, 0.1121], ["Ga", 0.5, 0.0, 0.1121], ["Ga", 0.6667, 0.3333, 0.1121], ["Ga", 0.8333, 0.6667, 0.1121], ["Ga", 0.8333, 0.1667, 0.1121], ["N", 0.1667, 0.6667, 0.1259], ["N", 0.3333, 1.0, 0.1259], ["N", 0.1667, 0.1667, 0.1259], ["N", 0.3333, 0.5, 0.1259], ["N", 0.5, 0.8333, 0.1259], ["N", 0.5, 0.3333, 0.1259], ["N", 0.6667, 0.6667, 0.1259], ["N", 0.8333, 1.0, 0.1259], ["N", 0.6667, 0.1667, 0.1259], ["N", 0.8333, 0.5, 0.1259], ["N", 0.0, 0.8333, 0.1259], ["N", 1.0, 0.3333, 0.1259], ["Ga", 0.1667, 0.6667, 0.1682], ["Ga", 0.3333, 1.0, 0.1682], ["Ga", 0.1667, 0.1667, 0.1682], ["Ga", 0.3333, 0.5, 0.1682], ["Ga", 0.5, 0.8333, 0.1682], ["Ga", 0.5, 0.3333, 0.1682], ["Ga", 0.6667, 0.6667, 0.1682], ["Ga", 0.8333, 1.0, 0.1682], ["Ga", 0.6667, 0.1667, 0.1682], ["Ga", 0.8333, 0.5, 0.1682], ["Ga", 0.0, 0.8333, 0.1682], ["Ga", 1.0, 0.3333, 0.1682], ["N", 0.0, 0.5, 0.182], ["N", 0.1667, 0.8333, 0.182], ["N", 0.0, 0.0, 0.182], ["N", 0.1667, 0.3333, 0.182], ["N", 0.3333, 0.6667, 0.182], ["N", 0.3333, 0.1667, 0.182], ["N", 0.5, 0.5, 0.182], ["N", 0.6667, 0.8333, 0.182], ["N", 0.5, 0.0, 0.182], ["N", 0.6667, 0.3333, 0.182], ["N", 0.8333, 0.6667, 0.182], ["N", 0.8333, 0.1667, 0.182], ["Ga", 0.0, 0.5, 0.2242], ["Ga", 0.1667, 0.8333, 0.2242], ["Ga", 0.0, 0.0, 0.2242], ["Ga", 0.1667, 0.3333, 0.2242], ["Ga", 0.3333, 0.6667, 0.2242], ["Ga", 0.3333, 0.1667, 0.2242], ["Ga", 0.5, 0.5, 0.2242], ["Ga", 0.6667, 0.8333, 0.2242], ["Ga", 0.5, 0.0, 0.2242], ["Ga", 0.6667, 0.3333, 0.2242], ["Ga", 0.8333, 0.6667, 0.2242], ["Ga", 0.8333, 0.1667, 0.2242], ["N", 0.1667, 0.6667, 0.238], ["N", 0.3333, 1.0, 0.238], ["N", 0.1667, 0.1667, 0.238], ["N", 0.3333, 0.5, 0.238], ["N", 0.5, 0.8333, 0.238], ["N", 0.5, 0.3333, 0.238], ["N", 0.6667, 0.6667, 0.238], ["N", 0.8333, 1.0, 0.238], ["N", 0.6667, 0.1667, 0.238], ["N", 0.8333, 0.5, 0.238], ["N", 0.0, 0.8333, 0.238], ["N", 1.0, 0.3333, 0.238], ["H", 0.3333, 1.0, 0.2601], ["H", 0.1667, 0.1667, 0.2601], ["H", 0.3333, 0.5, 0.2601], ["H", 0.5, 0.8333, 0.2601], ["H", 0.6667, 0.6667, 0.2601], ["H", 0.6667, 0.1667, 0.2601], ["H", 0.8333, 0.5, 0.2601], ["H", 0.0, 0.8333, 0.2601], ["H", 1.0, 0.3333, 0.2601], ["O", 0.9603, 0.6304, 0.8121], ["Ge", 0.4947, 0.8466, 0.9448], ["O", 0.47, 0.9774, 0.9622], ["Y", 0.0484, 0.7023, 0.7272], ["O", 0.6437, 0.8415, 0.9602], ["O", 0.831, 0.8443, 0.8454], ["O", 0.5309, 0.1549, 0.917], ["O", 0.7207, 0.3902, 0.6461], ["O", 0.4433, 0.4373, 0.9593], ["O", 0.0212, 0.4862, 0.6461], ["Ge", 0.4177, 0.8878, 0.7612], ["O", 0.7961, 0.7787, 0.8992], ["O", 0.4056, 0.5753, 0.8288], ["O", 0.0616, 0.0454, 0.8003], ["O", 0.919, 0.3895, 0.8562], ["O", 0.8568, 0.1735, 0.6448], ["Y", 0.7465, 0.9158, 0.7432], ["O", 0.7989, 0.5869, 0.7617], ["O", 0.3358, 0.4008, 0.6337], ["O", 0.4203, 0.4575, 0.7272], ["O", 0.7854, 0.9069, 0.7907], ["Ge", 0.1767, 0.5531, 0.6659], ["Y", 0.9225, 0.7989, 0.8059], ["O", 0.9602, 0.9519, 0.959], ["Ge", 0.6889, 0.228, 0.9378], ["O", 0.4562, 0.6457, 0.688], ["Y", 0.6415, 0.6328, 0.8578], ["Ge", 0.2361, 0.9025, 0.8478], ["Ge", 0.7638, 0.9448, 0.8261], ["Ge", 0.2899, 0.2938, 0.9467], ["O", 0.6247, 0.1675, 0.6864], ["O", 0.2614, 0.2348, 0.909], ["Ge", 0.9573, 0.8705, 0.8818], ["O", 0.3338, 0.7881, 0.9195], ["Ge", 0.6303, 0.5627, 0.7736], ["O", 0.7946, 0.3317, 0.909], ["Ge", 0.3062, 0.3843, 0.8355], ["O", 0.5991, 0.6801, 0.7553], ["O", 0.3945, 0.197, 0.6516], ["O", 0.0928, 0.5632, 0.9028], ["O", 0.6719, 0.3343, 0.9623], ["O", 0.9724, 0.4853, 0.7608], ["Y", 0.3767, 0.3917, 0.6794], ["Y", 0.8373, 0.2888, 0.6772], ["O", 0.4609, 0.2609, 0.707], ["O", 0.5352, 0.874, 0.7371], ["O", 0.0414, 0.8589, 0.7611], ["O", 0.002, 0.0898, 0.7455], ["Ge", 0.0382, 0.1841, 0.8138], ["O", 0.1617, 0.8357, 0.644], ["O", 0.6051, 0.8971, 0.8404], ["O", 0.9197, 0.225, 0.7133], ["O", 0.8878, 0.1143, 0.8363], ["O", 0.7845, 0.1523, 0.9557], ["Ge", 0.9888, 0.8126, 0.9467], ["Ge", 0.3852, 0.5323, 0.8955], ["O", 0.2, 0.6927, 0.6892], ["Ge", 0.8675, 0.5107, 0.786], ["O", 0.2062, 0.3342, 0.8036], ["O", 0.1687, 0.4145, 0.7461], ["O", 0.0235, 0.9928, 0.6452], ["Ge", 0.3255, 0.6734, 0.8168], ["Ge", 0.7745, 0.5368, 0.6684], ["O", 0.6567, 0.8075, 0.6446], ["O", 0.2895, 0.1533, 0.7627], ["O", 0.1624, 0.5526, 0.803], ["Ge", 0.7581, 0.3647, 0.8437], ["O", 0.8529, 0.6605, 0.9598], ["Ge", 0.0797, 0.4218, 0.777], ["O", 0.3094, 0.6849, 0.6433], ["Ge", 0.2055, 0.6056, 0.9347], ["Ge", 0.6312, 0.7284, 0.6775], ["O", 0.2907, 0.0031, 0.8178], ["Ge", 0.0791, 0.2528, 0.7233], ["Y", 0.5076, 0.2833, 0.8808], ["O", 0.4324, 0.3345, 0.838], ["O", 0.5056, 0.4756, 0.8928], ["Y", 0.3932, 0.6352, 0.7327], ["O", 0.7409, 0.3605, 0.8048], ["O", 0.2573, 0.7597, 0.7464], ["O", 0.3566, 0.6883, 0.9632], ["O", 0.6828, 0.6161, 0.8095], ["O", 0.1507, 0.8437, 0.9623], ["O", 0.279, 0.4965, 0.9252], ["O", 0.0249, 0.8333, 0.6972], ["Ge", 0.4605, 0.1365, 0.6808], ["O", 0.7518, 0.8294, 0.7028], ["O", 0.9939, 0.0404, 0.8927], ["Y", 0.8214, 0.991, 0.9278], ["O", 0.8764, 0.6907, 0.6454], ["O", 0.1366, 0.2742, 0.9615], ["O", 0.1487, 0.1973, 0.8484], ["O", 0.9975, 0.2616, 0.901], ["O", 0.2928, 0.7699, 0.8447], ["O", 0.1857, 0.4252, 0.685], ["Y", 0.3094, 0.9881, 0.9289], ["Ge", 0.1079, 0.0377, 0.7635], ["O", 0.0651, 0.8568, 0.9119], ["O", 0.0552, 0.8451, 0.8534], ["O", 0.612, 0.9453, 0.9151], ["O", 0.5164, 0.3765, 0.7697], ["O", 0.7099, 0.4714, 0.8627], ["O", 0.2471, 0.4184, 0.8708], ["O", 0.4568, 0.9661, 0.6454], ["O", 0.4305, 0.7792, 0.7893], ["O", 0.4853, 0.0565, 0.7718], ["O", 0.2154, 0.2273, 0.7116], ["Ge", 0.1206, 0.2226, 0.8853], ["O", 0.4869, 0.6977, 0.8822], ["Y", 0.4747, 0.1929, 0.8026], ["Ge", 0.9595, 0.3973, 0.8934], ["Ge", 0.0218, 0.8534, 0.6613], ["O", 0.0703, 0.5258, 0.96], ["O", 0.96, 0.2555, 0.7893], ["O", 0.8723, 0.5238, 0.6958], ["Y", 0.4863, 0.8952, 0.876], ["Ge", 0.3868, 0.2938, 0.7379], ["O", 0.6266, 0.5573, 0.6729], ["Ge", 0.3089, 0.8445, 0.6649], ["O", 0.5986, 0.203, 0.8475], ["O", 0.3082, 0.149, 0.96], ["O", 0.331, 0.9671, 0.6923], ["O", 0.3351, 0.9915, 0.8786]]}, "definitions": "The barrier for holes is the channel's valence edge less the insulator's, and that for electrons is the insulator's conduction edge less the channel's. By our own rule, the glass's valence edge passes over one filled level for every 20 anions, which in oxides usually puts it 0.2 to 0.7 eV under the highest, and with nitrogen can put it further. Its conduction edge passes over up to as many empty levels that are spread over fewer than ten atoms.", "run_times": ["r²SCAN and HSE06 on the channel's crystal (4 atoms): 11 s on 16 vCPUs (Intel Xeon).", "melt, quench and vibrations of the glass with PET-MAD, 6 runs (114 atoms): 2,127 to 2,451 s each on 4 vCPUs (AMD EPYC).", "r²SCAN relaxation of the glass in the DFT code, 6 runs (114 atoms): 154 to 641 s each on 16 vCPUs (AMD EPYC).", "levels of the glass in the DFT code, once with HSE06 and twice with dielectric-dependent PBE0, 6 runs (114 atoms): 334 to 1,002 s each on 16 vCPUs (AMD EPYC, Intel Xeon).", "melt and quench of the insulator on the channel with PET-MAD, 10 runs (291 atoms): 1,271 to 1,868 s each on 16 vCPUs (AMD EPYC).", "r²SCAN relaxation of the stack in the DFT code, 10 runs (381 atoms): 328 to 844 s each on 16 vCPUs (AMD EPYC, Intel Xeon)."]}